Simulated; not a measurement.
{"formula": "RbV2O6H", "space_group": "C2/c", "property": "spin–orbit splittings at the band edges", "method": {"name": "r²SCAN with spin–orbit coupling", "program": "dft", "known_error": "In our tests on 11 semiconductors with no atom heavier than tellurium, r²SCAN's split-off energies were typically 5% under the measured ones (in Carrier and Wei, arXiv:cond-mat/0403409), while its gaps are usually too narrow, and its spin splittings have had only one test against measurement (Sakano et al., arXiv:1205.3005)."}, "notes": ["The bands, and so the gap, were made self-consistent with spin–orbit coupling, with no atom moved.", "The crystal has an inversion, which with time reversal keeps every level twofold, so no band's spins are split.", "Coordinates of k are in the reciprocal axes of the conventional cell.", "The remaining notes are on the crystal's structure and ground state.", "In a chromate or an alkali metal's vanadate, the gap in r²SCAN can be too wide, as four were by 15 to 23% in our tests."], "caution": "The crystal's structure or ground state is in some doubt; see the notes after the results.", "values": {"r²SCAN_gap_without_the_coupling_eV": 3.53, "r²SCAN_gap_with_the_coupling_eV": 3.52, "valence_top_at": "near k = (0.21, 0.58, −0.24)", "conduction_bottom_at": "zone-boundary point k = (0, 1, 0)", "valence_spin_splitting_meV": 0, "valence_spin_splitting_coefficient_α_eV_Å": 0, "conduction_spin_splitting_meV": 0, "conduction_spin_splitting_coefficient_α_eV_Å": 0}, "structure": {"cell": {"a": 9.701, "b": 13.199, "c": 5.843, "beta": 105.68}, "sites": [["Rb", "4e", 0, 0.1596, 0.25], ["V", "8f", 0.2018, 0.4378, 0.1947], ["O", "8f", 0.1164, 0.0608, 0.7217], ["O", "8f", 0.1453, 0.3247, 0.127], ["O", "8f", 0.1452, 0.5204, 0.9454], ["H", "4e", 0, 0.9331, 0.25]], "relaxed_in": "r²SCAN", "starting_structure": "a calculated one from the Alexandria database"}, "ground_state": {"method": "r²SCAN", "program": "dft", "energy_above_hull_meV_per_atom": 81, "magnetic_order": "none"}, "notes_on_the_results": {"notes": ["Without the coupling, neither edge is a threefold level that lies clear of the other bands, so no split-off energy is given.", "The remaining notes are on the crystal's structure and ground state.", "The crystal's relaxation moved far from the starting structure.", "Started from a learned potential's guess instead, DFT relaxes the crystal into another form, with space group C2/c and 16.33 Å³ per atom, which is 20 meV per atom lower, and which the energy above the hull doesn't count."]}, "run_times": {"this_property": ["r²SCAN+SOC single point with band energies (20 atoms, 30 k-points, with a search for the band edges over many further k-points): 33 s on 16 vCPUs (Intel Xeon)."]}}